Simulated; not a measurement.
{"formula": "Y5Mg4Al", "space_group": "P4/mmm", "property": "optical response and colour of a metal", "method": {"name": "r²SCAN", "program": "dft", "known_error": "In our tests on 21 metals, its reflectance near 633 nm missed the measured one by 4 percentage points in the median, but by 19 to 28 in copper, TiN and AuAl₂, and in an earlier test by 38 in VN."}, "notes": ["The spectrum is that of independent particles, without local fields or spin–orbit coupling. The free electrons' damping isn't calculated, but taken as 0.1 eV. The transitions between bands are smeared by 0.1 eV, and their lifetimes, which would smooth peaks and dips, are left out.", "A reflectance is a flat surface's at normal incidence, and the colour is that of its mirror reflection in daylight. They and ε are means over polarisations. The film is free-standing and has that mean ε, and the sunlight is AM1.5G. The sphere is far smaller than the wavelength, and a value for a range is a mean over photon energy.", "These are the figures of the magnetic order that is given, and can change much with that order. The plasma energy and colour can be far off if the moments are false.", "The lowest plasmon is taken as the first energy at which ε₁ rises through zero with an ε₂ under 2, or under 5 if that zero is sharp. The strongest peak of energy loss can lie far higher. Over 8 eV ε₁ often grazes zero, so the plasmon can be many eV wide, and another zero could have counted. Its energy hasn't been tested against measurement."], "caution": "The crystal's structure or ground state is in some doubt; see the notes after the results.", "structure": {"cell": {"a": 3.74, "c": 19.149}, "sites": [["Y", "1a", 0, 0, 0], ["Y", "2g", 0, 0, 0.2054], ["Y", "2g", 0, 0, 0.4089], ["Mg", "2h", 0.5, 0.5, 0.1029], ["Mg", "2h", 0.5, 0.5, 0.3065], ["Al", "1d", 0.5, 0.5, 0.5]], "relaxed_in": "r²SCAN", "starting_structure": "a calculated one from the Alexandria database"}, "values": {"unscreened_plasma_energy_of_free_electrons_eV": 2.77, "least_unscreened_plasma_energy_over_polarisations_eV": 2.37, "polarisation_of_plasmon_and_onset": "across c", "lowest_plasmon_eV": 11.91, "interband_onset_eV": null, "reflectance_percent": {"450 nm": 54, "550 nm": 53, "633 nm": 54, "650 nm": 54}, "permittivity_at_633_nm": {"ε1": -2.1, "ε2": 17}, "interband_ε2": {"0.5 eV": 41, "0.75 eV": 23, "1 eV": 24, "1.25 eV": 25, "1.5 eV": 25, "2 eV": 17, "3 eV": 11, "5 eV": 5.5}, "plasmonic_quality_−ε1/ε2_at_633_nm": 0.12, "colour_CIELAB": {"L*": 78, "a*": 1, "b*": -1, "C*": 1}, "sunlight_absorbed_by_an_opaque_piece_percent": 44, "daylight_through_a_10_nm_film_percent": 27, "width_of_hyperbolic_range_eV": 0.0, "absorption_of_a_small_sphere_in_water_um2_per_um3": {"400 to 700 nm": 18, "700 to 1350 nm": 5.7}, "mean_interband_ε2_from_800_to_2500_nm": 25}, "ground_state": {"method": "r²SCAN", "program": "dft", "energy_above_hull_meV_per_atom": 9, "magnetic_order": "ferromagnetic", "kind_of_order_is_decided_in_this_method": false}, "notes_on_the_results": {"notes": ["The free electrons' plasma energy is 2.77 eV (3.0 across c and 2.4 along c). The plasmon is given for light polarised across c, where the crystal conducts best. That polarisation's ε₁ first rises through zero at 0.83 eV, but with an ε₂ of 24 that is too damped to count as a plasmon. The lowest zero that is sharp, or has little loss, is the plasmon at 11.91 eV.", "Up to 8 eV, the mean ε₂ of the transitions between bands has a local peak of 5.5 at 5.2 eV. For light polarised across c, the ε₂ of the transitions between bands is already over 1 at 0.3 eV, the lowest energy that is looked at, so no onset is given. A clear window, in which it stays under 1 just above the plasmon, is looked for only where the plasmon lies under 5 eV.", "At 633 nm, by axis, ε is −3.3 + 17i across c and 0.25 + 18i along c. Depending on the polarisation, it reflects 55% across c and 52% along c, a contrast of 3 points.", "Between 0.5 and 5 eV, a small sphere of it in water absorbs with its most prominent peak at 4.33 eV, where its cross-section for each volume is 105 μm² per μm³ and ε is −2.6 + 3.8i for the polarisation that absorbs most. The sphere's plasmon needs ε₁ near −3.5 and a small ε₂.", "From 4.70 eV to 4.93 eV, ε₁ is negative for one polarisation and positive for another, and that is the widest of several such stretches. But to count as hyperbolic it has to be larger in size than ε₂ in both, and no such range is 0.05 eV wide. Within that stretch it comes nearest at 4.78 eV, where ε is −0.19 + 4.1i across c and 0.22 + 5.0i along c.", "The remaining notes are on the crystal's structure and ground state.", "The magnetic order is undecided, since the lowest states are too close to rank with confidence. DFT often gives a metal weak moments that the real one lacks, so this one's may not be real."]}, "run_times": {"this_property": ["r²SCAN single point with independent-particle optics (10 atoms, 507 k-points, 150 bands, k·p interpolation between the k-points, spin-polarised): 61 s on 16 vCPUs (AMD EPYC)."]}}